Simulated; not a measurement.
{"formula": "Ba2Y(BO3)2Cl", "space_group": "P2_1/m", "property": "large polarons", "method": {"name": "r²SCAN, by Fröhlich's model and Feynman's solution of it, from the band masses, the Born charges and the vibrations at Γ", "program": "dft", "known_error": "In our tests on six simple semiconductors and halides, the electrons' coupling lay within 20% of the value that follows from measurements in five (listed by Devreese, arXiv:cond-mat/0004497) and was half of it in CuCl (whose measured phonon we took from memory), and holes, edges of d or f bands and compounds of Pb, Bi or Po weren't tested."}, "notes": ["Masses are in electron masses, at the polar phonons' energy from each band edge, and α is the Fröhlich coupling. The model leaves out short-range forces, which can trap a carrier whatever its α.", "Here k is in the reciprocal vectors of the cell that is given.", "The remaining notes are on the crystal's structure and ground state.", "The gap in r²SCAN is typically 20 to 30% too narrow, by our tests."], "caution": "Some of these results are doubtful; see the notes after them.", "structure": {"cell": {"a": 6.436, "b": 5.308, "c": 11.31, "beta": 96.08}, "sites": [["Ba", "2e", 0.0923, 0.25, 0.2061], ["Ba", "2e", 0.3428, 0.25, 0.5751], ["Y", "2e", 0.3471, 0.25, 0.9131], ["B", "2e", 0.6237, 0.25, 0.2746], ["B", "2e", 0.7895, 0.25, 0.9269], ["O", "2e", 0.4758, 0.25, 0.3535], ["O", "2e", 0.9924, 0.25, 0.9059], ["O", "4f", 0.2913, 0.5278, 0.7624], ["O", "4f", 0.3247, 0.5303, 0.0656], ["Cl", "2e", 0.8509, 0.25, 0.5862]], "relaxed_in": "r²SCAN", "starting_structure": "a calculated one from the Materials Project"}, "values": {"electron_frohlich_coupling": 4.39, "electron_polaron_binding_meV": 203, "electron_polaron_mass_m_e": 3.2, "hole_frohlich_coupling": 7.97, "hole_polaron_binding_meV": null, "hole_polaron_mass_m_e": null, "mean_longitudinal_polar_phonon_meV": 43}, "ground_state": {"method": "r²SCAN", "program": "dft", "energy_above_hull_meV_per_atom": 0, "magnetic_order": "none"}, "notes_on_the_results": {"notes": ["ε∞ is 3.11 and ε₀ is 11.2, and 1/ε∞ − 1/ε₀, as a mean over directions, is 0.232. The longitudinal polar modes that screen most lie between 15 and 159 meV. One mean stands for them only roughly.", "Electrons, at Γ: the conductivity mass is 1.0, and α uses ⟨√m⟩² = 1.0, over 2 bands. Summed over the polar modes, α is 4.39, and with a mean phonon of 43 meV the length √(ħ/2mω) is 9.3 Å. The polaron is bound by 203 meV, and its mass is 3.2. The bands' mixing, which is left out, would make the polaron heavier. By direction and band, the masses run from about 0.48 to 1.5 or more, so one mass stands for them only roughly.", "Holes, at the zone-boundary point k = (0.5, 0, 0): the conductivity mass is 2.9, and α uses ⟨√m⟩² = 3.2. Summed over the polar modes, α is 7.97, and with a mean phonon of 43 meV the length √(ħ/2mω) is 5.3 Å. The polaron is bound by 411 meV, and its mass is 180. With the band's anisotropy, the coupling is taken to add to the polaron's mass as α = 8.99 would in a round band. By direction and band, the masses run from about 1.9 to 8.9 or more, so one mass stands for them only roughly. The polaron's binding and mass count as no value, since so strongly coupled a carrier may well trap itself and hop, which a large polaron's model doesn't describe."]}, "run_times": {"this_property": ["r²SCAN DFPT Γ-point phonons, permittivity and Born charges with their ground state (24 atoms, 24 k-points, further k-points of its own for the field's response): 1.9 min on 4 vCPUs (AMD EPYC).", "r²SCAN single point with band energies, 2 runs (24 atoms, 24 k-points, bands at 105 k-points): 17 s each on 16 vCPUs (AMD EPYC).", "Together these used 17 vCPU-minutes."]}}